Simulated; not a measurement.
{"property": "capture of carriers at a defect's level", "host": "germanium", "formula": "Ge", "space_group": "Fd-3m", "defect": "Ni on a site of Ge", "symbol": "Ni_Ge", "level": "(0/-1)", "series": ["Capture at the levels of Ni_Ge in germanium", "Capture at the (0/-1) level of Ni_Ge in germanium, alone and with a neighbouring defect", "Capture at the (0/-1) level of defects on a site of Ge in germanium", "Capture at the (0/-1) level of Ni on a group-IV site, in several hosts"], "method": "Every value is calculated by DFT, and not measured, in our plane-wave PAW DFT code. Each is under its method's name: the screened hybrid HSE06; DD-r²SCAN, which is r²SCAN with a share of 1/ε∞ = 0.065 of unscreened exact exchange; the middle-range hybrid HISS; or plain r²SCAN, whose gap is too narrow. The cell has 216 sites, on the measured lattice (at 298 K, doi:10.1107/S0021889875010965), with a shifted 2×2×2 k-mesh and smooth cutoffs centred on 360 eV (HSE06 and HISS) and 480 eV (DD-r²SCAN and r²SCAN). The defect's runs and the band edges take large frozen cores for Ge. Each charge's start came from a search of many sites, shapes and spins in r²SCAN and HSE06. HSE06 relaxed those starts. To find two states that a downhill path joins, one charge's structure is then given the other charge and relaxed. Each method relaxed both states at those spins, and followed each along the line through the minima, with closed shells kept unpolarised. Lower electronic states were searched for at both minima's structures, and not at the other points. The points take a looser SCF tolerance than the default, which moved a test's energy by under 0.2 meV. Where the carrier leaves its orbital on the defect, the difference of the two curves is extended as a straight line. Levels have Kumagai and Oba's correction (Phys. Rev. B 89, 195205), and count from that method's own band edges. Cross-sections follow Alkauskas, Yan and Van de Walle (Phys. Rev. B 90, 075202), on each method's anharmonic curves. All take HSE06's electron–phonon coupling with the bands within 26 meV of the edge, uncorrected for the cell's charge, and a point charge's Sommerfeld factor at HSE06's harmonic mean mass. That analysis is by our own code. There is no spin–orbit coupling, dispersion term, vibrational entropy or narrowing of the gap by vibrations.", "lab_check": {"result": "This kind missed most of the marks that were set before it was compared with measurements. Only its levels passed. The figures are HSE06's, mostly for Si, Ge and GaN, and no gate oxide or silicon nitride was checked.", "levels": "Passed in HSE06 and DD-r²SCAN, and missed in the other two. 55 of 57 were found, and missed by 0.13 eV on average (10% of the gap), and by up to 0.67. DD-r²SCAN's missed by 0.13, HISS's by 0.18 and r²SCAN's by 0.28. Differences within a host missed by 0.14 eV, which is 90% of their mean size, though those over 0.2 eV had the right sign in 93% of pairs. The only three in oxides (Ga₂O₃ and ZnO) were all about 0.4 eV too shallow (34 to 71% of their depth). HSE06's gaps of GaN and AlN are 8% too narrow, and the other hybrids' 5 to 16% too wide. Oxides' gaps may be further off.", "relaxation_energies": "Missed. 20 were too large by 0.17 eV on average (53% of the measured mean), as an offset and not a factor, and the other hybrids' were larger still. In GaN about 0.07 eV of that comes from how the measured ones are defined. Changes within a host were good to 28%, and those over 0.1 eV had the right sign in 96% of pairs. Ten phonon energies were 37% too low, largely as they leave out the ions beyond the cell.", "light": "Missed. All 16 energies were too low, by 0.45 eV on average (17%; DD-r²SCAN's missed by 12% and HISS's by 11%) and by up to 1.3 in ZnO, though changes over 0.2 eV within a host all had the right sign. Ten widths in GaN were within 11% on average, but their order was unreliable.", "cross_sections": "Missed badly. 30 of 44 got a value. The 16 that release under three times their relaxation energy were off by a median factor of 10, and by up to 10⁵. The other 14 were off by a median factor of about 6,000, and by up to 10¹⁰ or more, nearly all too low, as were all 7 at attractive centres.", "barriers": "Missed. The cross-sections' own had a value for only 11, which missed by 0.02 eV on average, or as much as their size. Of the 16 classical barriers on the curves, 8 were under 0.1 eV, and the rest were 0.12 to 2.3 eV. So a high barrier or a small cross-section here doesn't show that the real capture is slow."}, "known_error": "A random sample, of 69 levels of 25 defects, was repeated in HSE06 in a cell about twice as large, at one k-point. In gaps over 2 eV the levels moved by 0.3% of the gap on average, the relaxation energies by 1.5% of their mean and the barriers by 5% of theirs. In narrower gaps those were 1.3%, 7% and 27%, the last mostly in a few cases. Cross-sections typically moved under twofold, but at worst by over 10⁵ (in Ge). By the later, fuller set of those repeats, about one in nine distances between the minima, and one in seven Huang–Rhys factors, moved by 10% or more. Searching 26 crossings in all coordinates changed their barriers by about 20% of their mean, and lowered 5 by over 0.1 eV. In a small cell, VASP's HSE06 repeated 172 sums of the two relaxation energies to 0.3% of their mean in the wider gaps, and to 0.5% in the narrower. In one more it ended in another electronic state, and was 55% higher. A barrier that rests on an extended curve is rough. Searching 47 defects again, with three times the random moves, found a state that was over 0.1 eV lower at 5 of their 154 stable charges (3%), all in oxides.", "definitions": "Q is the mass-weighted distance along the straight line from the higher charge's minimum (x = 0) to the lower's (x = 1). A charge's relaxation energy is its energy at the other's structure above its own minimum. Its phonon energy is from the cell's curvature along Q about that minimum, and its Huang–Rhys factor counts the phonons in its relaxation. A barrier on the curves is the least classical energy at which the two states meet, with the carrier at its band's edge. Tunnelling or a crossing off the line can make a real activation energy far lower, and a repulsive centre's field adds to it. Marcus's is (released − λ)²/4λ, for the mean relaxation energy λ, where the two are within twofold. A capture is inverted if it releases more than the final charge's relaxation energy. Light's energies are vertical ones, between the level and that band's edge. They're given where they lie in the gap and both charges keep the carrier on the defect, and don't show that it glows. A width is at half height, for a Gaussian. It takes one vibration along the line for all those in the cell, and so is narrower than they would give wherever soft and stiff ones both take part. A cross-section is for direct capture by many phonons alone, into one final structure, and is the coefficient over √(3kT/m), with the density-of-states mass. It leaves out capture through excited or hydrogen-like states, other vibrations, Auger capture and light, so a real one can be far larger. The carrier is taken to be in its band, though many oxides trap holes by themselves. A host's atom between the sites, with an empty site beside it, has sometimes just swung aside by about 1 Å, with its bonds whole. A small v is a vacancy.", "notes_with_values_in_HSE06_unless_they_name_another_method": ["Some of these results are doubtful; see the notes after them."], "band_gap_eV": {"HSE06": 0.79, "DD-r²SCAN": 0.7, "HISS": 1.06, "r²SCAN": 0.45}, "level_above_valence_band_eV": {"HSE06": 0.12, "DD-r²SCAN": 0.2, "HISS": 0.14, "r²SCAN": 0.14}, "distance_between_the_minima_u½Å": {"HSE06": 3.86, "DD-r²SCAN": 3.32, "HISS": 2.69, "r²SCAN": 2.98}, "longest_move_of_an_atom_Å": {"HSE06": 0.22, "DD-r²SCAN": 0.17, "HISS": 0.12, "r²SCAN": 0.15}, "states": [{"charge": 0, "net_spin_μB": 2, "structure_in_HSE06": "One Ni lies on a 4-fold site of Ge, with 4 Ge at 2.32 Å.", "relaxation_is_a_rough_one_from_an_extended_curve_in": "HSE06, DD-r²SCAN, HISS and r²SCAN", "relaxation_energy_eV": {"HSE06": 0.14, "DD-r²SCAN": 0.13, "HISS": 0.11, "r²SCAN": 0.07}, "phonon_energy_meV": {"HSE06": 7, "DD-r²SCAN": 9, "HISS": 11, "r²SCAN": 9}, "Huang_Rhys_factor": {"HSE06": 19.0, "DD-r²SCAN": 15.0, "HISS": 9.6, "r²SCAN": 7.7}}, {"charge": -1, "net_spin_μB": 1, "structure_in_HSE06": "One Ni lies on a 4-fold site of Ge, with 4 Ge at 2.29 to 2.34 Å.", "relaxation_is_a_rough_one_from_an_extended_curve_in": "HSE06 and DD-r²SCAN", "relaxation_energy_eV": {"HSE06": 0.15, "DD-r²SCAN": 0.14, "HISS": 0.1, "r²SCAN": 0.02}, "phonon_energy_meV": {"HSE06": 11, "DD-r²SCAN": 11, "HISS": 12, "r²SCAN": 10}, "Huang_Rhys_factor": {"HSE06": 14.0, "DD-r²SCAN": 13.0, "HISS": 7.9, "r²SCAN": 1.8}}], "electron_capture": {"reaction": "Ni_Ge(0) + e⁻ → Ni_Ge(-1)", "centre": "neutral", "energy_released_eV": {"HSE06": 0.67, "DD-r²SCAN": 0.5, "HISS": 0.92, "r²SCAN": 0.3}, "barrier_rests_on_an_extended_curve_in": "HSE06, DD-r²SCAN and HISS", "barrier_on_the_curves_eV": {"HSE06": "0.6 to 2.2, by where the extension begins", "DD-r²SCAN": 0.17, "HISS": "over 2.5", "r²SCAN": "not found, as the level stops moving"}, "Marcus's_barrier_eV": {"HSE06": 0.49, "DD-r²SCAN": 0.25, "HISS": 1.65}, "emitted_light_eV": {"HISS": 0.82, "r²SCAN": 0.28}, "its_width_at_0_K_eV": {"HISS": 0.05, "r²SCAN": 0.03}, "no_cross_section": "No usable electron–phonon coupling was obtained."}, "hole_capture": {"reaction": "Ni_Ge(-1) + h⁺ → Ni_Ge(0)", "centre": "attractive", "energy_released_eV": {"HSE06": 0.12, "DD-r²SCAN": 0.2, "HISS": 0.14, "r²SCAN": 0.14}, "barrier_rests_on_an_extended_curve_in": "HSE06, DD-r²SCAN, HISS and r²SCAN", "barrier_on_the_curves_eV": {"HSE06": 0.0, "DD-r²SCAN": 0.01, "HISS": 0.0, "r²SCAN": 0.1}, "Marcus's_barrier_eV": {"HSE06": 0.0, "DD-r²SCAN": 0.01, "HISS": 0.0}, "absorbed_light_that_frees_the_carrier_eV": {"HISS": 0.24, "r²SCAN": 0.16}, "no_cross_section": "No usable electron–phonon coupling was obtained."}, "agreement_between_methods": {"the_level_lies": {"in the gap's lower half": "HSE06, DD-r²SCAN, HISS and r²SCAN"}, "the_lower_barrier_on_the_curves_is": {"the hole's": "DD-r²SCAN and HISS"}, "the_electron's_capture_is": {"inverted": "HSE06, DD-r²SCAN, HISS and r²SCAN"}, "the_hole's_capture_is": {"not inverted": "HSE06", "inverted": "DD-r²SCAN, HISS and r²SCAN"}, "range_of_λ_among_the_hybrids_as_percent_of_its_mean": 33}, "atoms_in_HSE06": {"orbital_that_takes_the_carrier": "By Löwdin's projections at x = 0.5 and one k-point, which can make like atoms differ, it has 16% on Ni1 (mostly d), 15% on Ge1 (mostly p) and 15% on Ge3 (mostly p), and 16% on the half of the atoms that is furthest from the defect.", "bonds_and_near_distances_that_change_most_Å_from_0_to_-1": ["Ge5–Ge1 2.452 → 2.403", "Ge6–Ge3 2.451 → 2.403", "Ge6–Ge8 2.452 → 2.422", "Ge5–Ge7 2.452 → 2.422", "Ge3–Ni1 2.320 → 2.292", "Ge1–Ni1 2.320 → 2.292"], "columns": "atom | place at x = 0, in Å from the defect's middle | move to x = 1, in Å | moments at x = 0 and 1, in μB", "nearest_atoms": ["Ni1 | 0.00 0.00 0.00 | 0.00 0.00 -0.22 | 1.03 0.90", "Ge1 | 1.36 1.36 -1.30 | 0.10 0.10 0.08 | 0.11 -0.01", "Ge2 | -1.36 1.36 1.30 | 0.05 -0.05 -0.09 | 0.11 0.02", "Ge3 | -1.36 -1.36 -1.30 | -0.10 -0.10 0.08 | 0.10 -0.01", "Ge4 | 1.36 -1.36 1.30 | -0.05 0.05 -0.09 | 0.10 0.02", "Ge5 | 2.83 2.83 -0.01 | 0.09 0.09 0.02 | 0.03 -0.01", "Ge6 | -2.83 -2.83 -0.01 | -0.09 -0.09 0.02 | 0.03 -0.01", "Ge7 | 4.25 4.25 -1.42 | 0.05 0.05 -0.01 | 0.02 0.00", "Ge8 | -4.25 -4.25 -1.42 | -0.05 -0.05 -0.01 | 0.02 0.00"]}, "curves_in_HSE06": {"columns": "x | Q in u½Å | the cell's energy in eV above its own minimum, of Ni_Ge(0) | of Ni_Ge(-1). Brackets mark a point that the curve leaves out, as one charge's electrons are changing their state there or before it, and a dash one that wasn't obtained.", "points": ["-4.23 | -16.33 | 2.561 | –", "-3.07 | -11.84 | 1.367 | –", "-2.29 | -8.84 | 0.724 | –", "-1.00 | -3.85 | 0.089 | (0.220)", "0.00 | 0.00 | 0.000 | (0.135)", "0.25 | 0.97 | 0.009 | 0.095", "0.50 | 1.93 | 0.033 | 0.046", "0.75 | 2.90 | (0.067) | 0.012", "1.00 | 3.86 | (0.102) | 0.000", "1.86 | 7.18 | (0.327) | 0.168", "2.59 | 10.01 | (0.795) | 0.632", "3.30 | 12.75 | (1.566) | 1.410", "4.06 | 15.67 | (2.723) | 2.586"]}, "host_crystal": {"primitive_cell_Å": ["0.0000 2.8289 -2.8289", "-2.8285 -2.8288 0.0000", "0.0000 2.8289 2.8289"], "supercell_matrix": [[3, 6, 3], [3, 0, 3], [3, 0, -3]], "nearest_image_Å": 17, "means_over_directions_in_HSE06": {"optical_permittivity": 15.36, "static_permittivity": 15.4}, "masses_of_one_band_and_valley_in_HSE06": {"electron": {"density_of_states": 0.21, "harmonic_mean": 0.12}, "hole": {"density_of_states": 0.39, "harmonic_mean": 0.077}}}, "notes_on_the_results": {"notes_with_values_in_HSE06_unless_they_name_another_method": ["In the search for starts Ni_Ge(0) had another spin within 0.1 eV, so its spin is undecided.", "In r²SCAN the search's lowest Ni_Ge(0) had a net spin of 0 μB, but that method's values here are at HSE06's spin.", "The search's lowest Ni_Ge(-1) in HSE06 had three unpaired electrons. A distorted one with a single unpaired electron was chosen by hand instead, as the likelier real state.", "In HSE06 the range of the electron's barrier includes an extension from a point at which two orbitals seem to mix, which tends to be too high.", "In HSE06, DD-r²SCAN and r²SCAN the carrier changes its orbital on the defect between the minima. The curves keep to one orbital, so barriers beyond that change are less sure.", "In DD-r²SCAN Ni_Ge(-1) changes its electronic state on the way to the conduction band, probably as its remaining hole hops to the carrier's atom. Its curve is extended from before that change.", "In r²SCAN the level stops moving along the line before it reaches the conduction band. An excited state, which an extended curve may follow, or other motions could still take it there, so this doesn't show that electrons are captured slowly."]}, "run_times": ["HSE06 relaxation and search for lower electronic states in our DFT code, 3 runs (216 atoms): 53 to 122 s each on one H200.", "HSE06 in our DFT code: both charges' relaxations, the points of both curves, and the searches for lower electronic states (216 atoms): 594 s on one H200.", "HSE06 relaxation of the perfect supercell, and band edges in the primitive cell, in our DFT code (216 atoms): 15 s on one H100.", "HSE06 electron–phonon couplings with the band edges in our DFT code (216 atoms): 414 s on one H200.", "DD-r²SCAN in our DFT code: both charges' relaxations, the points of both curves, and the searches for lower electronic states (216 atoms): 995 s on one H200.", "DD-r²SCAN relaxation of the perfect supercell, and band edges in the primitive cell, in our DFT code (216 atoms): 20 s on one H200.", "HISS in our DFT code: both charges' relaxations, the points of both curves, and the searches for lower electronic states (216 atoms): 854 s on one H200.", "HISS relaxation of the perfect supercell, and band edges in the primitive cell, in our DFT code (216 atoms): 36 s on one H200.", "r²SCAN in our DFT code: both charges' relaxations, the points of both curves, and the searches for lower electronic states (216 atoms): 5,317 s on 32 vCPUs (AMD EPYC).", "r²SCAN relaxation of the perfect supercell, and band edges in the primitive cell, in our DFT code (216 atoms): 67 s on 32 vCPUs (AMD EPYC)."]}